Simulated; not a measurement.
{"what": "The passage of one O₂ molecule from the gas through monolayer 1H-WS₂ with two S vacancies, one in each face and as close as they can be.", "series": ["Gases through monolayer 1H-WS₂ with two S vacancies, one in each face and as close as they can be (the gas changes)", "O₂ through openings in monolayer 1H-WS₂ (the opening changes)", "O₂ through sheets with two chalcogen vacancies, one in each face and as close as they can be (the sheet changes)"], "method": "Plane-wave PAW DFT in VASP 6.6.1, with Gaussian smearing of 0.01 eV, and a correction of the energy for the cell's dipole. Structures, and every value that names no other method, are from r²SCAN+rVV10 on Γ alone, at its own lattice constant. Structures, paths and vibrations are on quicker settings (450 eV, coarser grids and softer datasets), and the values under energies are single points at 500 eV. At each minimum and top the next lower total moment was tried too. So was the next higher, if the free guest and the empty sheet have that much, if moments were opposed, or if the gap for turning a spin was under 1.2 eV. Where a low-lying state had two or more unpaired electrons on separate atoms, one start with those opposed was tried as well. The values of HSE06+D3(BJ), rev-vdW-DF2, RPBE+D3(0) are single points at those structures, from r²SCAN+rVV10's lowest spin state and any of another total within 0.4 eV, and not their own minima or saddles. D3 is added by the library dftd3, with no three-body term. Each value under energies includes the change that r²SCAN+rVV10 gave on a shifted 2×2 k-mesh. The periodic cell is neutral, with one guest, and the sheet free-standing, with no substrate or field. Spin is collinear, with no spin–orbit coupling. Energies are static, with no zero-point or thermal terms, except where they say so.", "search": "The learned potential PET-MAD-S 1.6 proposed the structures. It relaxed the gas from 36 random places and turns within the sheet, each at a fixed height and within 2.0 Å of the defect's middle, and from ten above it. From 4 of the lowest of those in which the gas and the sheet stayed whole, it pulled the gas out to both sides, which gave no whole way through. For its well, r²SCAN+rVV10 also relaxed the gas from just over that middle, in two turns. Minima were relaxed in r²SCAN+rVV10 with every atom free and the cell fixed. No way was tried on which the gas comes out in pieces or changes atoms with the sheet, and reactions weren't searched for, so a lower route or minimum may exist.", "lab_check": "This kind missed four of its five marks against measurements, in r²SCAN+rVV10, one of them only for want of two rates. The barriers out of bilayer silica's cage for Ar, Kr and Xe are 1% under, 11% over and 22% over those that we infer from release temperatures on Ru (Zhong et al., Adv. Funct. Mater. 29, 1806583), so their rise from Ar to Xe is 57% too steep. Ten wells on graphene are 19% deeper in all than values scaled from graphite's, and neon's twice as deep. Three wells' heights are within 4%. Of twelve measured limits on rates through perfect sheets, ten are met, and for two we have no rate. We found no measured barrier for a known vacancy, boundary or hole, so those are unchecked.", "known_errors": "The search can miss a lower path or minimum. Eight random cases were searched again, harder and from another seed: seven gave the same within 2 meV, and one a top 16% higher. In cells 1.8 times as large, three cases on graphene and h-BN had tops and wells within 7%. The other functionals are at the main one's lattice constant, so part of their spread is strain. In graphene and h-BN, RPBE gains about 0.8 eV for each Å by which the sheet's bonds lengthen in all, which can be most of a low barrier, and rev-vdW-DF2 a third of that. On the chalcogenides that turns the relaxations' noise into up to 0.01 eV, or all of helium's well. ", "definitions": "Energies count from the free, relaxed gas and the empty sheet, unless they say otherwise. The path runs from above the sheet to below it. A height is that of the gas's centre of mass over the sheet's middle plane, as that lies about the opening. A well is a minimum in which the gas is whole, and none of its atoms lies within 1.2 times their covalent radii's sum of one of the sheet's. A minimum that fails that test counts as bonded, but for a noble gas's. The energy that is simply called the well's is that of the lowest before the path's first hump, or where the faces are alike, of any deeper one after its last, whose mirror image would come first. One within the opening is any between the first and last humps, and can lie outside the sheet. The contacts are the shortest, and the tightest for the atoms' covalent radii, and needn't be whole shells. An element's widening is the mean move, away from the gas and within the sheet's plane, of its atom that is nearest to the gas and any up to 0.3 Å further. A tilt is the angle of the molecule's axis from the upward normal.", "empty_sheet": {"cell": "W27S52", "lattice_constant_A": 3.175, "faces_are_alike": true, "widest_straight_channel_radius_to_the_nuclei_A": 1.74, "cell_moment_muB": 0, "gap_between_the_cells_levels_at_Γ_eV": {"r²SCAN+rVV10": 1.37, "HSE06+D3(BJ)": 1.82}, "about": "It was relaxed from the lowest form that an earlier search, in our DFT code, had found from starts near the plain cut. One whose atoms have hopped to other sites could be lower.", "largest_move_as_the_opening_relaxed_A": 0.2}, "free_gas": {"bonds_A": ["O–O 1.223"], "moment_muB": {"r²SCAN+rVV10": 2.0, "HSE06+D3(BJ)": 2.0, "rev-vdW-DF2": 2.0, "RPBE+D3(0)": 2.0}}, "outcome": "There is no barrier to give, as the learned potential found no way on which the gas came through whole and left the sheet's atoms in their places. DFT didn't test that. The search met a minimum in which the gas has broken, 8.99 eV under the free gas in r²SCAN+rVV10, which includes any change in the sheet's own form. The barrier to that wasn't calculated.", "energies": {"well_over_the_free_gas_eV": {"r²SCAN+rVV10": -0.168, "HSE06+D3(BJ)": -0.151, "rev-vdW-DF2": -0.159, "RPBE+D3(0)": -0.153}, "bonded_minimum_over_the_free_gas_eV": {"r²SCAN+rVV10": -8.99, "HSE06+D3(BJ)": -8.82, "rev-vdW-DF2": -8.81, "RPBE+D3(0)": -8.01}}, "agreement": {"well_over_the_free_gas": "The 4 functionals span 0.017 eV (10% of r²SCAN+rVV10's value), and agree on the sign."}, "well": {"height_A": 3.88, "from_the_axis_A": 0.32, "tilt_degrees": 62, "own_bonds_A": ["O–O 1.225"], "closest_contacts_A": ["O to W 3.86", "O to W 3.98", "O to W 4.01", "O to S 3.50", "O to S 3.51", "O to S 3.53"], "bader_charge_e": -0.04, "largest_move_of_a_sheet_atom_A": 0.0, "cell_moment_muB": {"r²SCAN+rVV10": 2.0, "HSE06+D3(BJ)": 2.0, "rev-vdW-DF2": 2.0, "RPBE+D3(0)": 2.0}, "gap_between_the_cells_levels_at_Γ_eV": {"r²SCAN+rVV10": 1.36, "HSE06+D3(BJ)": 1.82}}, "bonded_minimum": {"height_A": 0.0, "from_the_axis_A": 0.0, "tilt_degrees": 0, "own_bonds_A": ["O–O 2.351"], "closest_contacts_A": ["O to W 2.07", "O to W 2.07", "O to W 2.07", "O to W 2.07", "O to W 2.07", "O to W 2.07"], "bader_charge_e": -2.16, "largest_move_of_a_sheet_atom_A": 0.07, "cell_moment_muB": 0, "gap_between_the_cells_levels_at_Γ_eV": {"r²SCAN+rVV10": 1.81, "HSE06+D3(BJ)": 2.23}}, "structures": {"about": "Cartesian positions in Å, from r²SCAN+rVV10, of the guest and then of 24 of the sheet's atoms about its way.", "cell": [[14.286, 8.248, 0.0], [-14.286, 8.248, 0.0], [0.0, 0.0, 17.0]], "empty": ["W 3.12 -1.80 0.00", "W 1.42 0.82 0.00", "S 3.06 0.02 1.55", "S 3.06 0.02 -1.55", "W -1.42 0.82 0.00", "W -3.15 3.63 0.00", "S -1.54 2.64 1.55", "S -1.54 2.64 -1.55", "W 0.00 3.61 0.00", "S 1.54 2.64 1.55", "S 1.54 2.64 -1.55", "W -1.56 -4.54 0.00", "W -3.12 -1.80 0.00", "S -1.51 -2.66 1.55", "S -1.51 -2.66 -1.55", "W 1.56 -4.54 0.00", "W 0.00 -1.64 0.00", "S 1.51 -2.66 1.55", "S 1.51 -2.66 -1.55", "S -4.73 -2.73 1.55", "S -4.73 -2.73 -1.55", "W -4.72 0.92 0.00", "S -3.06 0.02 1.55", "S -3.06 0.02 -1.55"], "well": ["O -0.73 -0.45 4.17", "O 0.17 0.13 3.58", "W 3.12 -1.80 0.00", "W 1.42 0.82 0.00", "S 3.05 0.02 1.55", "S 3.06 0.02 -1.56", "W -1.42 0.82 0.00", "W -3.15 3.63 0.00", "S -1.54 2.64 1.55", "S -1.54 2.64 -1.56", "W 0.00 3.61 0.00", "S 1.54 2.64 1.55", "S 1.54 2.64 -1.56", "W -1.56 -4.54 0.00", "W -3.12 -1.80 0.00", "S -1.51 -2.65 1.55", "S -1.51 -2.66 -1.56", "W 1.56 -4.54 0.00", "W 0.00 -1.64 0.00", "S 1.51 -2.65 1.55", "S 1.51 -2.66 -1.56", "S -4.73 -2.73 1.55", "S -4.73 -2.73 -1.55", "W -4.72 0.92 0.00", "S -3.05 0.02 1.55", "S -3.06 0.02 -1.56"], "bonded_minimum": ["O 0.00 0.00 1.17", "O 0.00 0.00 -1.18", "W 3.15 -1.82 0.00", "W 1.47 0.85 0.00", "S 3.10 0.02 1.56", "S 3.11 0.01 -1.56", "W -1.48 0.85 0.00", "W -3.16 3.64 0.00", "S -1.57 2.68 1.56", "S -1.57 2.68 -1.56", "W 0.00 3.63 0.00", "S 1.57 2.68 1.55", "S 1.57 2.68 -1.56", "W -1.57 -4.55 0.00", "W -3.15 -1.82 0.00", "S -1.54 -2.70 1.56", "S -1.54 -2.70 -1.56", "W 1.57 -4.55 0.00", "W 0.00 -1.70 0.00", "S 1.54 -2.70 1.56", "S 1.54 -2.70 -1.56", "S -4.74 -2.74 1.56", "S -4.74 -2.74 -1.56", "W -4.73 0.92 0.00", "S -3.11 0.02 1.56", "S -3.11 0.01 -1.56"]}, "run_times": ["r²SCAN+rVV10 relaxations of the perfect sheet's unit in VASP, at eight lattice constants (3 atoms): 508 s on 32 vCPUs (AMD EPYC).", "r²SCAN+rVV10 relaxation in VASP, with any trials of other spin states, 6 runs (79 to 81 atoms): 313 to 17,685 s each on 32 vCPUs (AMD EPYC, Intel Xeon).", "r²SCAN+rVV10 relaxation in VASP, with any trials of other spin states (2 atoms): 500 s on 8 vCPUs (AMD EPYC).", "a search for resting places and paths, by the learned potential PET-MAD-S 1.6 (81 atoms): 419 s on 8 vCPUs (Intel Xeon).", "single points in VASP, with any trials of other spin states, by r²SCAN+rVV10, rev-vdW-DF2, RPBE+D3(0), 3 runs (79 to 81 atoms): 3,102 to 12,599 s each on 16 vCPUs (AMD EPYC).", "single points in VASP, with any trials of other spin states, by r²SCAN+rVV10, HSE06+D3(BJ), 3 runs (79 to 81 atoms): 2,328 to 4,442 s each on 32 vCPUs (AMD EPYC).", "the guest's vibrations by finite differences, in r²SCAN+rVV10, in VASP (2 atoms): 1,235 s on 8 vCPUs (AMD EPYC).", "single points in VASP, with any trials of other spin states, by r²SCAN+rVV10, rev-vdW-DF2, RPBE+D3(0) (2 atoms): 763 s on 8 vCPUs (AMD EPYC).", "single points in VASP, with any trials of other spin states, by r²SCAN+rVV10, HSE06+D3(BJ) (2 atoms): 831 s on 8 vCPUs (AMD EPYC).", "single points in VASP, with any trials of other spin states, by r²SCAN+rVV10 (2 atoms): 155 s on 8 vCPUs (AMD EPYC)."]}